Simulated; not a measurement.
{"fragment": "SiH2N(CH3)2", "formula": "SiC2H8N", "face": "C49-TiSi₂(021)", "about": "Part of a network of reactions for the thermal atomic layer deposition of TiSi2 on itself. The slab was cut from the crystal at rev-vdW-DF2's lattice (a = 3.537, b = 13.585, c = 3.572 Å), and is 8.6 Å thick, with its lowest 56% of atoms held and Si outermost. In rev-vdW-DF2 it had the lowest surface energy, by only 0.1%, of 34 endings of 9 low-index faces that aren't polar, each in its smallest cell, at chemical potentials midway between those of the film's equilibria with its two neighbouring solids. In rev-vdW-DF2's tests of this slab with Cl, CO and an adatom, a finer k-mesh than the energies' moved an energy of adsorption by up to 0.010 eV (0.7%), a wider cell (where the site was the same) by 0.01 eV (0.8%), and more held layers by 0.04 eV (3.3%), where the percentages are of those energies' mean size. By rev-vdW-DF2's static energies this ending would take up more Si even at the film's Si-poor limit, so a lone fragment here binds to a face that would probably be partly covered. The solid TiSi2 of a cycle's reactions is the usual form, against which this one's static energy is -0.015 eV an atom in rev-vdW-DF2. The film is taken to be this form of the crystal, though it may grow in another, or be amorphous.", "method": "Plane-wave PAW DFT. rev-vdW-DF2 made the structures and vibrations, from starts that learned potentials proposed, and r²SCAN+rVV10, optB88-vdW and RPBE are single points on those structures. optB88-vdW is close kin to rev-vdW-DF2, so their agreement shows little, and RPBE has no dispersion, so it binds large fragments too weakly. A star marks what is adsorbed. Each fragment is alone in its cell on a clean face, where a film that grows is crowded and rough. Energies are electronic, with no zero-point energy unless they say so. The slab is Ti30Si60, with its lowest 50 atoms held, in a cell of 1.36 nm² by 25 Å, with a dipole correction. Its k-mesh is 2×2 shifted for structures and 3×3 for energies, which are extrapolated from a Gaussian smearing of 0.2 eV. Each energy had a search for lower electronic states. rev-vdW-DF2's also tested for a magnet, and the other methods have spin only where it found one. Free molecules and solids were relaxed in rev-vdW-DF2 too, in cells and meshes of their own, and each method has one cutoff for them and the slab. Atoms count as bonded within 1.22 times the sum of their covalent radii plus 0.1 Å, and hollows of different stacking aren't told apart. Wavenumbers are with the slab held still, so by the reduced mass the stretch of a bond to one of its atoms is too low, by up to about half where that atom is much the lighter.", "search": "The learned potential PET-MAD relaxed 112 starts, which were made by docking it at random sites. It then tried 64 changes to the lowest. Another learned potential relaxed 144 more starts. DFT relaxed 5 of the proposed structures.", "known_errors": ["Against 9 binding energies of H, O and small molecules on Ru, Rh and Ir, derived from measurements, the mean absolute error was 0.33 eV (29% of the mean size) in rev-vdW-DF2, 0.49 (43%) in r²SCAN+rVV10, 0.33 (29%) in optB88-vdW and 0.29 (25%) in RPBE. In rev-vdW-DF2, all of them were too strong. RPBE's error is mostly that of NH₃ and two alkanes, which it binds too weakly or not at all. In rev-vdW-DF2, 7 differences between them of over 0.2 eV (0.61 on average) were 25% off, and 100% had the right sign. So rev-vdW-DF2 missed our pass mark (0.2 eV and 25%, with differences under 50% off and 85% right in sign). Trends between faces are barely tested. No measured case had a halogen, a precursor or a large ligand, or was on Mo or a compound.", "A random 75 early fragments were searched again, about three times as hard and from another seed. In rev-vdW-DF2 that found a state over 0.1 eV lower (3% of a mean formation energy) in 6 of them, by at most 0.8 eV. The larger ones among them had had about 50 to 65 starts on PET-MAD, where later ones have 112."], "first_starts_that_became_something_else_on_PET-MAD": {"SiHN(CH3)2* + H*": 7, "N(CH3)2* + SiH* + H*": 2}, "formation_energy_eV": {"reaction": "2 CH4(g) + NH3(g) + SiH4(g) → SiH2N(CH3)2* + 3.5 H2(g)", "rev-vdW-DF2": 0.35, "r²SCAN+rVV10": 0.52, "optB88-vdW": 0.47, "RPBE": 2.07, "range": "1.72 eV, 202% of their mean size (0.17 eV without RPBE)", "signs": "agree"}, "in_rev-vdW-DF2": {"bonded": "N to 1 Si; Si to 2 Si and 2 Ti; H to 1 Ti", "bonds_to_the_slab_Å": {"N5–Si(s)": [1.92], "Si10–Ti(s)": [2.63, 2.76], "Si10–Si(s)": [2.77, 2.89], "H12–Ti(s)": [1.85]}, "own_bonds_Å": {"C1–N5": 1.48, "N5–C6": 1.5, "N5–Si10": 1.99, "Si10–H11": 1.51, "Si10–H12": 1.61}, "bader_charge_e": -0.64, "bader_charges_e": {"C1": 0.28, "N5": -1.47, "C6": 0.26, "Si10": 1.4}, "work_function_eV": {"clean": 4.95, "with_it": 4.25}, "d_band_centre_of_the_bonded_atoms_when_clean_eV": 1.01, "largest_move_of_a_slab_atom_Å": 0.33, "poses_and_their_eV_above_it_on_the_structures_mesh": [["N to 1 Si; Si to 2 Si and 2 Ti; H to 1 Ti", 0.0], ["N to 1 Si; Si to 1 Si and 2 Ti; H to 1 Ti", 0.03], ["N to 1 Si; Si to 3 Si and 1 Ti", 0.15], ["N to 1 Si; Si to 2 Si and 1 Ti", 0.18], ["N to 1 Si; Si to 1 Si", 0.29]], "structure_Å": "C1 0.00 0.00 2.22; H2 -0.08 -1.08 2.42; H3 0.08 0.54 3.18; H4 -0.90 0.33 1.69; N5 1.22 0.28 1.42; C6 2.39 -0.19 2.21; H7 2.24 -1.26 2.45; H8 3.32 -0.08 1.65; H9 2.45 0.38 3.15; Si10 1.47 2.19 0.90; H11 1.54 2.70 2.31; H12 3.01 1.73 0.78; Si(s) 1.28 -0.40 -0.38; Ti(s) 3.18 1.77 -1.07; Ti(s) 0.55 3.95 -1.01; Si(s) 3.02 4.31 0.02"}, "run_times": ["a search for a fragment's poses with the learned potential PET-MAD (102 atoms): 992 s on 16 vCPUs (Intel Xeon).", "relaxations with a learned potential, and not DFT (102 atoms): 12 s on one shared H100.", "rev-vdW-DF2 relaxation of a slab, 6 runs (90 to 102 atoms): 52 to 258 s each on 16 vCPUs (AMD EPYC, Intel Xeon).", "rev-vdW-DF2 single point on a slab, with a search for lower electronic states, 4 runs (90 to 102 atoms): 31 to 773 s each on 16 vCPUs (AMD EPYC, Intel Xeon).", "r²SCAN+rVV10 single point on a slab, with a search for lower electronic states, 2 runs (90 to 102 atoms): 112 to 119 s each on 16 vCPUs (AMD EPYC).", "optB88-vdW single point on a slab, with a search for lower electronic states, 2 runs (90 to 102 atoms): 33 to 55 s each on 16 vCPUs (AMD EPYC).", "RPBE single point on a slab, with a search for lower electronic states, 2 runs (90 to 102 atoms): 44 to 90 s each on 16 vCPUs (AMD EPYC, Intel Xeon).", "rev-vdW-DF2 force constants of an adsorbate by finite differences in the DFT code, 2 runs (102 atoms): 844 to 1,583 s each on 16 vCPUs (AMD EPYC, Intel Xeon)."]}